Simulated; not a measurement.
{"formula": "ZnS", "space_group": "P6_3mc", "property": "point defect", "of": {"defect": "N on S's site", "site": ["S", "2a", 0, 0, 0.1871]}, "method": {"name": "r²SCAN supercell at one k-point, searched from several starting structures in PBEsol, corrected for its size, and set against HSE06's band edges, with the energies of the states that are stable or nearly so from a larger supercell of 112 atoms", "program": "VASP 6.6.1, with our DFT code for the band edges and the permittivity, and pydefect 0.10.1 for the correction", "known_error": "Twenty-four acceptors' levels were 0.26 eV from measured ones on average, and mostly too deep; formation energies were 0.5 eV off for Schottky and Frenkel pairs, nearly all in halides, and a like calculation of neutral oxygen vacancies was 0.8 eV off; those tests had no larger supercell, with which 21 acceptors' error fell from 0.22 to 0.16 eV."}, "notes": ["Only the nearest neighbours are listed, so longer bonds may be left out. An element's sites are numbered in the order in which the structure lists them. HSE06 often makes so wide a gap too narrow, by a few tenths of an eV or, in the widest, by over 2 eV, so levels may lie further from one edge or both than is given, and one just inside the true gap may be missed. The edges' error also passes into the formation energies of charged states, and of those with a shallow or localised carrier.", "The remaining notes are on the crystal's structure and ground state.", "The gap in r²SCAN is typically 20 to 30% too narrow, by our tests."], "caution": "Some of these results are doubtful; see the notes after them.", "values": {"host_band_gap_eV": 3.4, "stable_charges": [0, -1], "further_charges_may_be_stable": true, "transition_levels": [{"charges": "0/-1", "above_valence_band_eV": null, "below_conduction_band_eV": null}], "formation_energy_with_fermi_level_at_valence_band_top_eV": {"0": null, "-1": 3.18}, "formation_energy_with_fermi_level_in_mid_gap_eV": 1.48, "growth_for_these_energies": {"favours_the_defect": "most", "chemical_potentials_from_elements_at_0_K_eV": {"N": -1.03, "S": -1.96}, "in_equilibrium_with": ["N₂ gas at 1000 K and 1 bar", "elemental Zn"]}}, "structure": {"cell": {"a": 3.809, "c": 12.466}, "sites": [["Zn", "2a", 0, 0, 0], ["Zn", "2b", "1/3", "2/3", 0.2499], ["S", "2a", 0, 0, 0.1871], ["S", "2b", "1/3", "2/3", 0.4375]], "relaxed_in": "r²SCAN", "starting_structure": "a measured one from the Crystallography Open Database"}, "ground_state": {"method": "r²SCAN", "program": "our DFT code", "energy_above_hull_meV_per_atom": 0, "magnetic_order": "none"}, "notes_on_the_results": {"notes": ["Charges from +3 to −1 were calculated, in a supercell of 56 atoms whose images lie 10.1 Å apart. There, at one mean-value k-point, away from Γ, VASP relaxed 44 defect structures with PBEsol, and then, with r²SCAN, the best at each charge that the defect held. A relaxation stops, often at its first step in the second functional, once it is predicted to gain under 4 meV more in the first or 8 meV in the second, and that gain is counted. One that runs out of steps may have up to 50 meV left. The size correction (after Kumagai and Oba) uses a static permittivity of 8.4 to 8.6 by axis. Each of two sites of S had its own search through the charges. The numbers here are for the site S1, on which the defect costs least in PBEsol at a charge of −1.", "Aligned by the mean electrostatic potential, HSE06's valence-band top lies 0.46 eV below r²SCAN's, and its conduction-band bottom 0.19 eV above r²SCAN's, whose gap is 2.75 eV with the supercell's settings. Unless it is said below, a deep level stays put while those edges move, so its depth changes by that edge's shift.", "With r²SCAN, VASP also relaxed the states that are stable or nearly so in a larger supercell, of 112 atoms whose images lie 13.2 Å apart, and corrected them likewise. That changed their energies by +0.30 eV at +3, +0.06 eV at +2, +0.10 eV at +1 and −0.01 eV at −1. The results include those changes, while the structures and any other state's energy are the first cell's. Counting from the valence-band top, the first cell alone gave (+1/−1) unsettled at 0.17 eV. Not all of that is settled.", "The level (0/−1) isn't settled: at a charge of 0, the search for a trapped hole found only one that has at most a quarter of its orbital on any one atom, and whose depth this method can't give. Such a carrier can still be a small polaron that one atom shares with its neighbours. By r²SCAN or r²SCAN+rVV10, with the self-interaction taken out, most that we examined had over two thirds of their orbital on seven atoms. Whatever that state's energy, the charges +1 and −1 cross 0.11 eV above the valence-band top and 3.29 eV below the conduction-band bottom, so the acceptor level is at least that deep.", "At a charge of −1, it has 4 Zn at 1.96 Å, where S had 4 Zn at 2.33 Å. At a charge of +1, it has 1 S at 1.82 Å and 3 Zn at 2.00 to 2.04 Å, where S had 4 Zn at 2.33 Å (of which 1 Zn is now 4.09 Å away), and lies 1.1 Å off the site, and one S atom has moved 1.0 Å towards the defect's site. At a charge of +2, with one unpaired electron and 66% of the atoms' spin on one N and one S, it has 1 S at 1.71 Å and 3 Zn at 2.06 to 2.10 Å, where S had 4 Zn at 2.33 Å (of which 1 Zn is now 4.19 Å away), and lies 1.2 Å off the site, and one S atom has moved 1.1 Å towards the defect's site.", "At a charge of +3 it or the atoms near it can rearrange, but the best such structure that was found misses being stable by 0.36 eV where it comes nearest: it has 1 S at 1.58 Å and 2 Zn at 2.00 to 2.09 Å, where S had 4 Zn at 2.33 Å (of which 2 Zn are now 3.45 to 4.08 Å away), and lies 1.3 Å off the site, and one S atom has moved 1.2 Å towards the defect's site.", "The levels on the other site are only for information, and are from r²SCAN's energies in the first supercell, counted from HSE06's valence-band top. On S2 it costs 0.01 eV more in mid-gap, and has (+2/−1) unsettled at 0.22 eV. So a lower state on another site may have been missed.", "These further numbers aren't settled. A state at a charge of 0 isn't counted, since a carrier might trap itself more deeply. If it is counted, then by r²SCAN's own states, at +3, +2, +1, 0 and −1, (+1/0) lies 0.11 eV above the valence-band top, and (0/−1) lies 0.12 eV above the valence-band top. A carrier in a wide orbital is counted from its band edge there, and moves with it from r²SCAN to HSE06. The energy of a hole in a wide orbital depends on the cell. At its one k-point, the perfect crystal's highest filled level lies 0.17 eV below the valence-band top. At a charge of 0 the search for a trapped hole found one that is bound by 0.49 eV, but only 20% of it lies on its leading atom. The distortion that traps the hole costs 0.20 eV, so that its light would peak at 2.71 eV.", "Whether a charge more positive than 0 is stable isn't known, since that turns on an energy that this method can't give.", "These numbers aren't settled, and are only for information. With the Fermi level at the valence-band top, the formation energy came out at 3.31 eV at a charge of +3, 2.95 eV at +2, 2.96 eV at +1 and 3.02 eV or less at 0. A bound isn't a run's energy, but that of the next charge with a weakly bound carrier added. Counted from the valence-band top, the runs put the level (+2/+1) at 0.01 eV.", "N₂ is taken as no richer than at 1000 K and 1 bar, and all else is at 0 K. With the Fermi level less than 0.22 eV below the conduction-band bottom its energy is below zero, so it would form until it had pushed the Fermi level back.", "Another form of this crystal is 1 meV per atom lower, so this one may be unstable to a distortion that this supercell can't hold."]}, "run_times": {"this_property": ["Our DFT code, r²SCAN single point (8 atoms, 72 k-points): 7 s on 4 vCPUs (AMD EPYC).", "Our DFT code, HSE06 single point (8 atoms, 72 k-points): 16 s on 16 vCPUs (AMD EPYC).", "Our DFT code, r²SCAN single point with band energies (8 atoms, 192 k-points, bands at 4 k-points): 6 s on 4 vCPUs (AMD EPYC).", "Our DFT code, r²SCAN DFPT Γ-point phonons, permittivity and Born charges with their ground state (8 atoms, 147 k-points, further k-points of its own for the field's response): 23 s on 16 vCPUs (AMD EPYC).", "pydefect, finite-size charge corrections, 57 runs: 2 to 4 s each on 4 vCPUs, summing to 2.2 min.", "Its runs, timed or not, include those on the perfect crystal, and any on an element, but not those behind its hull of competing phases."]}}